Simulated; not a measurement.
{"formula": "Bi3TeSe2", "space_group": "P-3m1", "property": "plasma frequency and Fermi velocity", "method": {"name": "r²SCAN+rVV10", "program": "The DFT code and BoltzTraP2 26.3.1", "known_error": "In our tests on 28 metals, its plasma frequencies missed the measured ones by 13% in the median and were mostly too high, most of all in the magnets Fe and FeSn, at 1.7 and 2.6 times the measured."}, "notes": ["BoltzTraP2 interpolated the bands from 1117 irreducible k-points. The sums over the Fermi surface are at 300 K, without spin–orbit coupling. The plasma frequency is Drude's, unscreened. All electrons are taken to have one mean free path λ, which isn't calculated. Correlations that make electrons heavier are left out.", "The remaining notes are on the crystal's structure and ground state.", "The ground state's two gaps alone don't show whether spin–orbit coupling has inverted the bands."], "caution": "Some of these results are doubtful; see the notes after them.", "values": {"plasma_frequency_eV": 0.4, "rms_fermi_velocity_1e5_m_per_s": 3.01, "resistivity_times_mean_free_path_1e-16_ohm_m2": null, "lowest_plasma_frequency_eV": 0.09, "highest_plasma_frequency_eV": 0.49, "resistivity_times_mean_free_path_along_best_axis_1e-16_ohm_m2": 704, "resistivity_times_mean_free_path_along_worst_axis_1e-16_ohm_m2": null}, "structure": {"cell": {"a": 4.292, "c": 23.739}, "sites": [["Bi", "2c", 0, 0, 0.1176], ["Bi", "2d", "1/3", "2/3", 0.2934], ["Bi", "2d", "1/3", "2/3", 0.536], ["Te", "2d", "1/3", "2/3", 0.7939], ["Se", "2c", 0, 0, 0.3565], ["Se", "2d", "1/3", "2/3", 0.056]], "relaxed_in": "r²SCAN+rVV10", "starting_structure": "a calculated one from the Open Quantum Materials Database"}, "ground_state": {"method": "r²SCAN+rVV10", "program": "dft", "energy_above_hull_meV_per_atom": 34, "magnetic_order": "none"}, "notes_on_the_results": {"notes": ["The plasma frequency is 0.49 eV in the ab plane and 0.09 along c, with a root mean square of 0.40.", "The resistivity times λ is 704 × 10⁻¹⁶ Ω m² in the ab plane and 15000 along c, with a harmonic mean of 1000. A product of over 999 isn't given as a value, since it is only rough, and the k-mesh's noise can make it far too low.", "A plasma frequency under 0.2 eV may be mostly the k-mesh's noise.", "In this method it has few carriers, whose number rests on a slight overlap of the bands, so these figures are only rough.", "The remaining notes are on the crystal's structure and ground state.", "Another structure of this formula, one from OQMD in space group P-3m1 too but with its atoms arranged differently, lies 31 meV per atom below the crystal.", "The ground state's bands, in r²SCAN+rVV10, touch or overlap only slightly, and that functional can close a real gap."]}, "run_times": {"this_property": ["r²SCAN+rVV10 single point with band energies, 9 runs (12 atoms, 144 k-points): from 9 s (bands at 32 k-points) to 49 s (bands at 1,117 k-points) on 16 vCPUs (AMD EPYC), summing to 4.2 min.", "BoltzTraP2, band interpolation and Boltzmann transport, 5 runs (12 atoms): from 2 s (6 bands, 61 irreducible k-points) to 7 s (6 bands, 1,117 irreducible k-points) on 4 vCPUs (Intel Xeon), summing to 19 s.", "Together these used 69 vCPU-minutes."]}}